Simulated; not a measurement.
{"material": "amorphous Ta₇₅Ba₁₃Ge₁₂ oxide", "family": "optical oxide films and glasses", "design": {"base": "Ta", "second": "Ba", "second_percent": 13, "third": "Ge", "third_percent": 12, "fourth": null, "fourth_percent": 0}, "nominal_atomic_percent": {"Ba": 4.01, "Ge": 3.7, "O": 69.18, "Ta": 23.11}, "method": "The learned potential PET-MAD-S 1.6 cooled 6 melts of about 101 atoms (starting temperature 4200 to 4500 K) at 93 to 98 K/ps, with its pressure corrected to DFT's, to 45% of their starting temperature, and then to 300 K in a few ps. r²SCAN+rVV10 then relaxed each glass's atoms and volume at 0 K. Springs kept the hot anions from pairing. So fast a quench leaves more disorder than a real glass has, and the composition may really crystallise or unmix. VASP then calculated the cells in r²SCAN+rVV10 at one k-point, without spin. A learned potential proposes how the ions follow a strain or a field, and directions in which it slides are pinned. That can leave one cell's modulus a fifth too high. The moduli are Voigt's averages, an upper bound. Neighbours are counted within 1.32 times the cation's usual distance to its three nearest anions, and their means are over the cations. The mean bond length averages each kind of bond's median. The formation energy is from the elements' crystals and molecules, with no correction. The electrons' responses are plain r²SCAN's. The spectrum is of independent electrons on a finer mesh, with the empty bands raised by HSE06's shift. Tauc's line is fitted where α is 30,000 to 200,000 per cm, and no gap is given where it ends well below the cells' lowest transitions. The index is at 633 nm, from ε∞ in a finite field, with that spectrum's dispersion.", "check_against_measurements": {"summary": "Against measurements on dense films and bulk glasses of oxides and oxynitrides, this method's mean error, and its root-mean-square error in a change, were: density 1% low and 5% (45 cases); Young's modulus 18% low and 21% (29 cases); index 1% high and 3% (34 cases); dielectric constant κ 3% low and 37% (76 cases); Tauc gap 13% low and 23% (31 cases, and 1 with no value). Over amorphous materials of all sorts, they were 1% high and 2% for 50 bond lengths, and 1% high and 13% for 53 coordination numbers. No formation energy or thermal conductivity was compared.", "properties": {"density": {"bar": "met", "least_change_taken_as_resolved": "12%"}, "Young's modulus": {"bar": "missed, with an error in a change of 21% (23% among films), against a bar of 11% and 64% for predicting no change", "least_change_taken_as_resolved": "26%"}, "refractive index": {"bar": "missed, with an error in a change of 4.1% among films, against a bar of 3.5% and 19% for predicting no change", "least_change_taken_as_resolved": "7%"}, "dielectric constant κ": {"bar": "missed, with an error in a change of 37% (45% among films), against a bar of 15% and 90% for predicting no change", "least_change_taken_as_resolved": "57%"}, "Tauc gap": {"bar": "missed, with an error in a change of 23%, against a bar of 9% and 39% for predicting no change", "least_change_taken_as_resolved": "26%"}, "mean bond length": {"bar": "missed, with an error in a change of 2.7% among films, against a bar of 2% and 22% for predicting no change", "least_change_taken_as_resolved": "4%"}, "mean coordination number": {"bar": "missed, with an error in a change of 13% (15% among films), against a bar of 10% and 69% for predicting no change", "least_change_taken_as_resolved": "17%"}}}, "density_g_per_cm3": {"mean": 7.027, "standard_error": 0.169, "cells": 6}, "youngs_modulus_gpa": {"mean": 76.045, "standard_error": 4.41, "cells": 6}, "refractive_index": {"mean": 1.999, "standard_error": 0.028, "cells": 4}, "static_dielectric_constant": {"mean": 16.095, "standard_error": 0.662, "cells": 4}, "tauc_gap_ev": {"mean": 4.734, "standard_error": 0.047, "cells": 4}, "mean_coordination": {"mean": 5.871, "standard_error": 0.086, "cells": 6}, "mean_bond_length_angstrom": {"mean": 2.107, "standard_error": 0.013, "cells": 6}, "formation_energy_ev_per_atom": {"mean": -2.945, "standard_error": 0.009, "cells": 6}, "neighbours": {"Ba": {"O": {"number": 8.417, "median_distance_angstrom": 2.838}}, "Ge": {"O": {"number": 4.364, "median_distance_angstrom": 1.774}}, "O": {"Ba": {"number": 0.483, "median_distance_angstrom": 2.838}, "Ge": {"number": 0.23, "median_distance_angstrom": 1.774}, "Ta": {"number": 1.9, "median_distance_angstrom": 1.962}}, "Ta": {"O": {"number": 5.671, "median_distance_angstrom": 1.962}}}, "spectrum": {"note": "Near and below the gap it includes the defect states that so fast a quench leaves.", "photon_energy_ev": [3.7, 4.2, 4.7, 5.2, 5.7, 6.2, 6.7, 7.2, 7.7], "epsilon_2": [0.0, 0.0, 0.027, 0.466, 1.839, 3.675, 4.63, 4.809, 4.491]}, "notes_on_the_results": {"remarks": ["HSE06's highest filled and lowest empty levels at Γ, which may be a defect's, lie 4.73, 4.63, 4.71, 4.62 eV apart in the cells. It puts the six levels on each side of the gap 1.06 eV further apart, on average, than r²SCAN does.", "Tauc's line is fitted to the cells' mean r²SCAN spectrum of independent electrons, raised by that much, where α is 30,000 to 200,000 cm⁻¹. α first reaches 10,000 cm⁻¹ at 4.90 eV and 100,000 cm⁻¹ at 5.45 eV.", "The cells' own indices are 1.928, 2.048, 1.977, 2.040, and those cells' mean density is 6.872 g/cm³."]}, "run_times": ["melt and quench on the learned potential PET-MAD-S 1.6, 6 runs (97 to 104 atoms): 4,329 to 4,687 s each on 4 vCPUs (Intel Xeon).", "r²SCAN+rVV10 relaxation in VASP, 6 runs (97 to 104 atoms): 1,184 to 5,778 s each on 16 vCPUs (AMD EPYC, Intel Xeon).", "r²SCAN response to a field in VASP, 4 runs (97 to 104 atoms): 1,395 to 4,440 s each on 16 vCPUs (AMD EPYC, Intel Xeon).", "r²SCAN response to a field in VASP (again, by damped steps, as the Born charges had missed their sum rule), 2 runs (101 to 104 atoms): 2,124 to 7,135 s each on 16 vCPUs (AMD EPYC, Intel Xeon).", "r²SCAN+rVV10 force constants in VASP, 4 runs (97 to 104 atoms): 925 to 2,345 s each on 16 vCPUs (AMD EPYC, Intel Xeon).", "r²SCAN+rVV10 elastic constants in VASP, 6 runs (97 to 104 atoms): 1,489 to 9,621 s each on 16 vCPUs (AMD EPYC, Intel Xeon).", "HSE06 levels in VASP, 4 runs (97 to 104 atoms): 309 to 709 s each on 16 vCPUs (AMD EPYC).", "r²SCAN optical spectrum in VASP, 4 runs (97 to 104 atoms): 791 to 2,397 s each on 16 vCPUs (AMD EPYC, Intel Xeon)."]}